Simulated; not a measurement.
{"formula": "CsCuHfTeSe2", "space_group": "P2_1/m", "property": "electric field gradients and quadrupole couplings", "method": {"name": "r²SCAN+rVV10", "program": "dft", "known_error": "In our tests on 74 crystals, 83 quadrupole couplings of various elements lay typically 10% from the measured ones, and within 25% four times in five, though small ones can be far off."}, "notes": ["The gradients are for atoms at rest. Vzz is the tensor's principal value of largest size. A coupling is the size of eQVzz/h, for the isotope's tabulated quadrupole moment Q (Stone, IAEA, INDC(NDS)-0833, 2021). A site's number counts its element's sites in the structure's order.", "Spin–orbit coupling is left out, which can move the gradients at and beside Hf and Te. In our tests it moved some heavy elements' by next to nothing, and Bi's in Bi₂Se₃ by over half.", "The remaining notes are on the crystal's structure and ground state.", "r²SCAN+rVV10 puts Cu's and Ag's filled d levels too high, so such a compound's gap is typically 0.6 to 1.1 eV too narrow, and can close."], "caution": "Some of these results are doubtful; see the notes after them.", "values": {"sites": {"Cs": {"Vzz_1e21_V_per_m2": -9.13, "asymmetry": 0.22, "isotope": "133Cs", "quadrupole_coupling_size_MHz": 0.758, "highest_NQR_line_MHz": 0.161}, "Cu": {"Vzz_1e21_V_per_m2": 2.21, "asymmetry": 0.2, "Vzz_axis": "at 83° to its shortest bond (to Se)", "isotope": "63Cu", "quadrupole_coupling_size_MHz": 11.8, "highest_NQR_line_MHz": 5.92}, "Hf": {"Vzz_1e21_V_per_m2": -9.66, "asymmetry": 0.12, "isotope": "177Hf", "quadrupole_coupling_size_MHz": 787, "highest_NQR_line_MHz": 169}, "Te": {"Vzz_1e21_V_per_m2": 11.3, "asymmetry": 0.84}, "Se1": {"Vzz_1e21_V_per_m2": -9.82, "asymmetry": 0.44}, "Se2": {"Vzz_1e21_V_per_m2": -4.16, "asymmetry": 0.1}}}, "structure": {"cell": {"a": 9.273, "b": 3.995, "c": 10.086, "beta": 115.24}, "sites": [["Cs", "2e", 0.226, 0.25, 0.2062], ["Cu", "2e", 0.4183, 0.25, 0.8963], ["Hf", "2e", 0.812, 0.25, 0.3403], ["Te", "2e", 0.397, 0.25, 0.6312], ["Se", "2e", 0.7124, 0.25, 0.0581], ["Se", "2e", 0.9835, 0.25, 0.641]], "relaxed_in": "r²SCAN+rVV10", "starting_structure": "a calculated one from the Open Quantum Materials Database"}, "ground_state": {"method": "r²SCAN+rVV10", "program": "dft", "energy_above_hull_meV_per_atom": 7, "magnetic_order": "none"}, "notes_on_the_results": {"notes": ["By Löwdin's projections, Cu's d orbitals hold 9.79 electrons, and dxy + dx²−y² − (dxz + dyz)/2 − dz² is +0.03, with z along the axis of Vzz. These counts move charge from anions to cations, so they compare only between sites with like neighbours, and to about 0.03 electron. A positive imbalance makes Vzz more positive, but uneven p orbitals, which aren't counted, often outweigh it.", "Where the asymmetry is near 1, Vzz's sign and axis say little."]}, "run_times": {"this_property": ["r²SCAN+rVV10 single point with electric field gradients (12 atoms, 120 k-points): 8 s on 16 vCPUs (AMD EPYC).", "r²SCAN+rVV10 single point (12 atoms, 120 k-points): 35 s on 16 vCPUs (Intel Xeon).", "Together these used 11 vCPU-minutes."]}}